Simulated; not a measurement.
{"formula": "K4P3", "space_group": "Cmcm", "property": "Seebeck coefficient against doping and temperature", "of": {"carriers": "holes"}, "method": {"name": "Boltzmann equation at a constant relaxation time, on r²SCAN's bands with spin–orbit coupling and without rVV10", "program": "The DFT code and BoltzTraP2 26.3.1", "known_error": "In our tests on six undoped semimetals at 300 K, it had the wrong sign in four, and missed the measured coefficients by 9 to 177 μV/K. In later tests with the DFT code on ScAs and WSi₂, whose bands overlap by over 1 eV, it had the right signs, and missed their small coefficients by up to 7 μV/K. Our only test on a doped crystal whose bands overlap by over 0.1 eV in r²SCAN was Cu₃SbSe₄, which is really a semiconductor, and there it missed measured coefficients by up to 340 μV/K. Our checks add no k-points between the lines that a note describes, so a value can occasionally be off by several times what they show, above all where many bands cross near an edge, as in a supercell."}, "notes": ["Each mass is that of one parabolic band with as many holes and the same conductivity or Seebeck coefficient. Those are of the holes alone, and count the undoped crystal's own among them. The Seebeck mass is null where no such band was found.", "While one sign of carrier conducts, the coefficient depends on how the relaxation time changes with energy, and not on its length. The second set of values has scattering in proportion to the density of states, which in doped crystals missed measurements by more, nearly always falling short, and sometimes had the wrong sign. Among undoped semimetals it had the measured sign in CoSi, NbP, NbAs, TaAs and ScAs, but on r²SCAN's bands not in Fe₂VAl.", "The highest power factor is sought among the dopings of 10¹⁷ to 10²¹ per cm³ that give the coefficient the carriers' own sign, and leave the Fermi level within 0.5 eV of the overlap.", "Doping only moves the Fermi level in the static crystal's bands, which is crude at 10²¹ per cm³. Phonon drag and polarons are left out, and whether the crystal can be so doped or so heated isn't calculated."], "caution": "Some of these results are doubtful; see the notes after them.", "values": {"net_doping_per_cm3": [1e+18, 1e+19, 1e+20, 1e+21], "seebeck_coefficient_microvolt_per_K": {"300 K": [2, 2, 2, 1], "600 K": [3, 3, 2, -2], "900 K": [3, 3, 3, -6]}, "seebeck_coefficient_with_scattering_by_density_of_states_microvolt_per_K": {"300 K": [-9, -9, -10, -13], "600 K": [-8, -8, -9, -5], "900 K": [-2, -2, -2, -2]}, "seebeck_coefficient_by_axis_microvolt_per_K": {"a": {"300 K": [-4, -4, -5, -13], "600 K": [-8, -9, -10, -22], "900 K": [-11, -11, -13, -28]}, "b": {"300 K": [-28, -28, -29, null], "600 K": [-57, -57, -58, null], "900 K": [null, null, null, null]}, "c": {"300 K": [52, 52, 53, 54], "600 K": [89, 89, 89, 74], "900 K": [97, 97, 97, 75]}}, "conductivity_over_relaxation_time_1e18_per_ohm_m_s": {"300 K": [39, 39, 39, 40], "600 K": [39, 39, 39, 39], "900 K": [38, 38, 38, 38]}, "conductivity_over_relaxation_time_by_axis_1e18_per_ohm_m_s": {"a": {"300 K": [100, 100, 100, 92], "600 K": [99, 99, 98, 90], "900 K": [95, 95, 94, 86]}, "b": {"300 K": [2.4, 2.3, 2.3, null], "600 K": [2.4, 2.4, 2.3, null], "900 K": [2.5, 2.5, 2.4, null]}, "c": {"300 K": [12, 13, 13, 25], "600 K": [14, 15, 15, 26], "900 K": [16, 17, 17, 26]}}, "undoped_seebeck_coefficient_microvolt_per_K": {"300 K": 2, "600 K": 3, "900 K": 3}, "undoped_seebeck_coefficient_with_scattering_by_density_of_states_microvolt_per_K": {"300 K": -9, "600 K": -8, "900 K": -2}, "undoped_seebeck_coefficient_by_axis_microvolt_per_K": {"a": {"300 K": -4, "600 K": -8, "900 K": -11}, "b": {"300 K": -28, "600 K": -57, "900 K": null}, "c": {"300 K": 52, "600 K": 89, "900 K": 98}}, "undoped_conductivity_over_relaxation_time_1e18_per_ohm_m_s": {"300 K": 39, "600 K": 39, "900 K": 38}, "undoped_conductivity_over_relaxation_time_by_axis_1e18_per_ohm_m_s": {"a": {"300 K": 100, "600 K": 99, "900 K": 95}, "b": {"300 K": 2.4, "600 K": 2.4, "900 K": 2.5}, "c": {"300 K": 12, "600 K": 14, "900 K": 16}}, "undoped_carriers_of_each_sign_per_cm3": {"300 K": 2.1e+21, "600 K": 2.1e+21, "900 K": 2.1e+21}, "fermi_level_below_the_valence_band_top_eV": {"300 K": [0.53, 0.53, 0.54, 0.62], "600 K": [0.52, 0.53, 0.53, 0.62], "900 K": [0.52, 0.52, 0.53, 0.62]}, "conductivity_mass_in_electron_masses": {"300 K": [2.7, 2.7, 2.7, 3.0], "600 K": [2.7, 2.7, 2.7, 3.0], "900 K": [2.8, 2.8, 2.8, 3.1]}, "seebeck_mass_in_electron_masses": {"300 K": [0.32, 0.32, 0.29, null], "600 K": [0.31, 0.31, 0.29, 0.14], "900 K": [0.31, 0.31, 0.3, 0.15]}, "highest_power_factor_over_relaxation_time_1e10_W_per_m_K2_s": {"300 K": null, "600 K": null, "900 K": null}, "doping_at_that_power_factor_per_cm3": {"300 K": null, "600 K": null, "900 K": null}, "seebeck_coefficient_at_that_power_factor_microvolt_per_K": {"300 K": null, "600 K": null, "900 K": null}, "overlap_of_these_bands_eV": 0.88}, "structure": {"cell": {"a": 4.96, "b": 11.22, "c": 14.744}, "sites": [["K", "4a", 0, 0, 0], ["K", "4c", 0, 0.0191, 0.25], ["K", "8f", 0, 0.3077, 0.1102], ["P", "4c", 0, 0.7151, 0.25], ["P", "8f", 0, 0.385, 0.6234]], "relaxed_in": "r²SCAN+rVV10", "starting_structure": "a measured one from the Crystallography Open Database"}, "ground_state": {"method": "r²SCAN+rVV10", "program": "dft", "energy_above_hull_meV_per_atom": 6, "magnetic_order": "none"}, "notes_on_the_results": {"notes": ["The undoped crystal's own electrons and holes change the coefficient by 10 μV/K or more up to 10²¹ per cm³ at 300 K, up to 10²¹ at 600 K and up to 10²¹ at 900 K, and the second set's often at heavier doping and lower temperature too. Those values, of which some even have their sign reversed, hang on the overlap, and on giving electrons and holes the same relaxation time. r²SCAN can close a real gap. HSE06 gives these bands no gap.", "The bands have an overlap of 0.88 eV, against an overlap of 0.88 eV without spin–orbit coupling. A narrow gap or an overlap can change much with the method, and these results with it.", "The sums count the calculated bands' states within 1.2 eV of the band edges, with BoltzTraP2's limit on the Fermi function's argument (fd._FD_XMAX) set to 60. For the second set, our script finds the mean squared velocity at each energy in bins of 0.005 meV, on up to eight randomly shifted k-meshes.", "BoltzTraP2 interpolated the bands from 2,494 k-points that symmetry leaves distinct, and misses further points in and around the overlap by about 1 meV. The crystal's lattice planes lie up to 14.7 Å apart, so each k-point near a band edge was put on a line of 16 across the zone, at right angles to those planes. As a check, the sums were repeated with lines of half as many, and with a Fourier series that is smoother from one line to the next, and on a coarser mesh of the interpolated bands, each time with other random shifts. That changes the given tables of Seebeck coefficients and conductivities by 5% or less, with a coefficient's size taken as at least 86 μV/K and at most 500. Any that it changes by over 5%, or doesn't give, is null, as is an axis's coefficient wherever its conductivity is. So is any mass or power factor that rests on one, or itself changes by over 10%, or whose best doping isn't settled.", "If the real crystal has a gap, even HSE06 may leave it too narrow or closed, since the structure was relaxed without one, which can move the bonds that set it.", "The undoped values hang on the overlap, and the coefficient above all on the assumption that electrons and holes have the same relaxation time. At 300, 600 and 900 K the two sets disagree even in its sign, so the bands alone don't settle it.", "The values without an axis are for grains of all orientations side by side. It can conduct under 5% as well along b as it does at best, so the coefficient there is of little use, and a few carriers of the other sign can set it."]}, "run_times": {"this_property": ["r²SCAN single point (14 atoms, 24 k-points): 8 s on 4 vCPUs (AMD EPYC).", "r²SCAN single point (14 atoms, 240 k-points): 10 s on 16 vCPUs (AMD EPYC).", "r²SCAN single point with band energies (14 atoms, 120 k-points, bands at 124 k-points): 17 s on 16 vCPUs (AMD EPYC).", "r²SCAN+SOC single point with band energies, 4 runs (14 atoms, 180 k-points): from 23 s (bands at 28 k-points) to 1.8 min (bands at 245 k-points) on 16 vCPUs (AMD EPYC), summing to 4.1 min.", "r²SCAN+SOC single point with band energies, 8 runs (14 atoms, 180 k-points): from 76 s to 5.5 min (both of those: bands at 247 k-points) on 16 vCPUs (Intel Xeon), summing to 26 min.", "BoltzTraP2, band interpolation and Boltzmann transport, 4 runs (14 atoms, 12 bands): from 33 s (1,581 irreducible k-points) to 57 s (2,494 irreducible k-points) on 4 vCPUs, summing to 3.1 min.", "Together these used 8.4 vCPU-hours."]}}